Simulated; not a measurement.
{"formula": "MoMnFe4", "space_group": "F-43m", "property": "optical response and colour of a metal", "method": {"name": "r²SCAN", "program": "dft", "known_error": "In our tests on 21 metals, its reflectance near 633 nm missed the measured one by 4 percentage points in the median, but by 19 to 28 in copper, TiN and AuAl₂, and in an earlier test by 38 in VN."}, "notes": ["The spectrum is that of independent particles, without local fields or spin–orbit coupling. The free electrons' damping isn't calculated, but taken as 0.1 eV. The transitions between bands are smeared by 0.1 eV, and their lifetimes, which would smooth peaks and dips, are left out.", "A reflectance is a flat surface's at normal incidence, and the colour is that of its mirror reflection in daylight. They and ε are means over polarisations. The film is free-standing and has that mean ε, and the sunlight is AM1.5G. The sphere is far smaller than the wavelength, and a value for a range is a mean over photon energy.", "These are the figures of the magnetic order that is given, and can change much with that order. The plasma energy and colour can be far off if the moments are false.", "The lowest plasmon is taken as the first energy at which ε₁ rises through zero with an ε₂ under 2, or under 5 if that zero is sharp. The strongest peak of energy loss can lie far higher. Over 8 eV ε₁ often grazes zero, so the plasmon can be many eV wide, and another zero could have counted. Its energy hasn't been tested against measurement.", "The remaining notes are on the crystal's structure and ground state.", "r²SCAN puts the magnetic metals Cr, Fe and Co too low in energy beside many of their compounds, so one that has been made can seem unstable, most of all where that element is among its competing phases.", "r²SCAN can give a metal moments that are too large, or that the real one lacks, and can choose the wrong order."], "values": {"unscreened_plasma_energy_of_free_electrons_eV": 3.56, "lowest_plasmon_eV": 9.73, "interband_onset_eV": null, "reflectance_percent": {"450 nm": 58, "550 nm": 61, "633 nm": 62, "650 nm": 61}, "permittivity_at_633_nm": {"ε1": 2.4, "ε2": 36}, "interband_ε2": {"0.5 eV": 42, "0.75 eV": 44, "1 eV": 47, "1.25 eV": 36, "1.5 eV": 35, "2 eV": 35, "3 eV": 20, "5 eV": 9.2}, "colour_CIELAB": {"L*": 82, "a*": 1, "b*": 3, "C*": 3}, "sunlight_absorbed_by_an_opaque_piece_percent": 39, "daylight_through_a_10_nm_film_percent": 14, "absorption_of_a_small_sphere_in_water_um2_per_um3": {"400 to 700 nm": 10, "700 to 1350 nm": 3.3}, "mean_interband_ε2_from_800_to_2500_nm": 41}, "structure": {"cell": {"a": 6.744}, "sites": [["Mo", "4a", 0, 0, 0], ["Mn", "4c", 0.25, 0.25, 0.25], ["Fe", "16e", 0.6247, 0.6247, 0.6247]], "relaxed_in": "r²SCAN", "starting_structure": "a calculated one from the Alexandria database"}, "ground_state": {"method": "r²SCAN", "program": "dft", "energy_above_hull_meV_per_atom": 83, "magnetic_order": "ferrimagnetic"}, "notes_on_the_results": {"notes": ["The mean ε₁ first rises through zero at 0.48 eV, but with an ε₂ of 53 that is too damped to count as a plasmon. The lowest zero that is sharp, or has little loss, is the plasmon at 9.73 eV.", "Up to 8 eV, the mean ε₂ of the transitions between bands has a local peak of 48 at 0.9 eV. It is already over 1 at 0.3 eV, the lowest energy that is looked at, so no onset is given. A clear window, in which it stays under 1 just above the plasmon, is looked for only where the plasmon lies under 5 eV.", "The absorption of a small sphere of it in water has no strong, clear peak between 0.5 and 5 eV, but rises to 50 μm² per μm³ by 5 eV. The sphere's plasmon needs ε₁ near −3.5 and a small ε₂."]}, "run_times": {"this_property": ["r²SCAN single point with independent-particle optics (6 atoms, 11×11×11 k-mesh, 109 bands, k·p interpolation between the k-points, spin-polarised): 65 s on 4 vCPUs (AMD EPYC)."]}}